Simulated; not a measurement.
{"formula": "MgCdTe2", "space_group": "Pmn2_1", "property": "point defect", "of": {"defect": "Al on Mg's site"}, "method": {"name": "HSE06 supercell at one k-point, with the atoms held where r²SCAN+rVV10 left them after a search in PBEsol, and corrected for its size", "program": "VASP 6.6.1, with our DFT code for the band gap and the permittivities, and pydefect 0.10.1 for the correction"}, "notes": ["Charges from +1 to −1 were calculated, in a supercell of 48 atoms whose images lie 10.9 Å apart. There, at one mean-value k-point, away from Γ, VASP relaxed twelve defect structures with PBEsol, and then, with r²SCAN+rVV10, the best at each charge that the defect held. A relaxation stops, often at its first step in the second functional, once it is predicted to gain under 4 meV more in the first or 8 meV in the second, and that gain is counted. One that runs out of steps may have up to 50 meV left. The size correction (after Kumagai and Oba) uses a static permittivity of 8.4 to 8.8 by axis.", "The remaining notes are on the crystal's structure and ground state.", "The gap in r²SCAN+rVV10 is typically 20 to 30% too narrow, by our tests.", "With spin–orbit coupling a gap in r²SCAN+rVV10 is usually too narrow, so it needn't be nearer the real one than the gap without."], "caution": "Some of these results are doubtful; see the notes after them.", "structure": {"cell": {"a": 4.587, "b": 7.908, "c": 7.498}, "sites": [["Mg", "2a", 0, 0.0815, 0], ["Cd", "2a", 0, 0.4142, 0.4996], ["Te", "2a", 0, 0.0777, 0.372], ["Te", "2a", 0, 0.4134, 0.8768]], "relaxed_in": "r²SCAN+rVV10", "starting_structure": "a calculated one from the Alexandria database"}, "values": {"host_band_gap_eV": 2.35, "stable_charges": [1, 0, -1], "transition_levels": [{"charges": "+1/0", "above_valence_band_eV": 2.32, "below_conduction_band_eV": 0.03, "kind": "shallow donor"}, {"charges": "0/-1", "above_valence_band_eV": 2.34, "below_conduction_band_eV": 0.01}]}, "ground_state": {"method": "r²SCAN+rVV10", "program": "our DFT code", "energy_above_hull_meV_per_atom": 3, "magnetic_order": "none"}, "notes_on_the_results": {"notes": ["VASP then ran HSE06 on four of the defect's structures and on the perfect cell, with the atoms held. Those are the states that were stable in r²SCAN or might become so, and the hybrid hasn't tested any other charge. The valence-band top is the perfect cell's highest level, moved by r²SCAN's step from its k-point to the true top, and the gap of 2.4 eV is HSE06's by our DFT code. These values leave out spin–orbit coupling, which narrows the ground state's gap by 0.22 eV.", "As the Fermi level rises through the gap, the defect's charge goes from +1 to 0, then −1. (+1/0) is shallow: no deeper state of its electron was found, and a hydrogen-like model with a calculated band mass of 0.17 free-electron masses binds it by roughly 0.032 eV. (0/−1) lies 2.34 eV above the valence-band top and 0.01 eV below the conduction-band bottom.", "Counting from the valence-band top, the study from r²SCAN+rVV10's energies, in the same gap, has (+1/0) at 2.29 eV; (0/−1) at 2.30 eV. That study's energy at a charge of 0 isn't plain r²SCAN's, whose self-interaction tends to spread a carrier. The trapped electron's energy is taken from its orbital, as calculated in the same structure without that carrier. Not all of that study's levels are settled.", "At a charge of +1, it has 4 Te at 2.65 Å, where Mg had 4 Te at 2.79 Å. At a charge of −1, it has 3 Te at 2.82 to 2.90 Å, 1 Mg at 3.08 Å and 1 Cd at 3.23 Å, where Mg had 4 Te at 2.79 Å (of which 1 Te is now 4.63 Å away), and lies 2.1 Å off the site.", "At a charge of −1 it has moved so far that it is really an interstitial beside a vacancy. Only the nearest neighbours are listed, so longer bonds may be left out.", "A shallow level's depth isn't the hybrid's own, since the model takes its mass and permittivity from the study in r²SCAN. The level (0/−1) lies so near the conduction-band bottom that the charge −1 may not be stable.", "Another form of this crystal is 1 meV per atom lower, so this one may be unstable to a distortion that this supercell can't hold."], "on_the_method": {"known_error": "Twenty donors' levels were 0.13 eV from measured ones on average, but the eight deeper than 0.1 eV were 0.3 off and the worst 1.2."}}, "run_times": {"this_property": ["Our DFT code, r²SCAN single point, 2 runs (8 atoms): 7 s (45 k-points) and 14 s (144 k-points) on 4 vCPUs (AMD EPYC).", "Our DFT code, r²SCAN single point with band energies, 2 runs (8 atoms, 45 k-points): 6 s (bands at 4 k-points) and 11 s (bands at 48 k-points) on 4 vCPUs (AMD EPYC).", "Our DFT code, HSE06 single point with band energies (8 atoms, 45 k-points, bands at 2 k-points): 65 s on 16 vCPUs (AMD EPYC).", "Our DFT code, r²SCAN single point with band energies (8 atoms, 72 k-points, bands at 4 k-points): 13 s on 4 vCPUs (AMD EPYC).", "Our DFT code, r²SCAN DFPT Γ-point phonons, permittivity and Born charges with their ground state (8 atoms, 54 k-points, further k-points of its own for the field's response): 58 s on 16 vCPUs (AMD EPYC).", "pydefect, finite-size charge corrections, 19 runs: 2 to 4 s each on 4 vCPUs (AMD EPYC), summing to 50 s.", "Its runs, timed or not, include those on the perfect crystal, and the semilocal search for the defect's structures."]}}